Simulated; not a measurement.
{"formula": "Cu5Sc5O13", "space_group": "P1", "property": "piezoelectric response", "method": {"name": "PBEsol+U (U = 7 eV on Cu), from the Berry phases and stresses of strained cells, the Born charges and the vibrations at Γ, at 0 K, in its magnetic order", "program": "dft", "known_error": "In our tests of r²SCAN on three crystals like wurtzite, d₃₃ was 2 to 20% from the measured one, and a soft crystal's coefficients, or those whose electrons' and atoms' parts largely cancel, can be much further off; none of those tests was on a magnet or was in PBEsol+U."}, "notes": ["The coefficients are the independent ones of one domain, in Voigt's notation, with x along a and y in the plane of a and b. e is for a held strain, and d for a free crystal. Both change sign in the inverted crystal.", "The remaining notes are on the crystal's structure and ground state.", "r²SCAN can choose the wrong magnetic order, or give one to a crystal that really has none."], "caution": "Some of these results are doubtful; see the notes after them.", "values": {"largest_longitudinal_e_C_per_m2": 1.86, "largest_longitudinal_d_pC_per_N": 10.6, "largest_shear_d_pC_per_N": 17.3, "size_of_hydrostatic_d_pC_per_N": 8.2, "largest_longitudinal_g_mV_m_per_N": 35.0, "largest_thickness_coupling_k2_percent": 5.1, "largest_shear_thickness_coupling_k2_percent": 4.7, "largest_clamped_film_e31f_C_per_m2": 2.2, "largest_harvesting_figure_GPa": 11.7, "e_C_per_m2": {"e11": 0.29, "e12": 1.59, "e13": 1.11, "e14": -0.26, "e15": 0.25, "e16": -0.34, "e21": 0.02, "e22": 0.39, "e23": 0.19, "e24": -0.28, "e25": 0.25, "e26": 0.04, "e31": 0.24, "e32": 1.14, "e33": 1.04, "e34": -0.78, "e35": 0.49, "e36": 0.06}, "d_pC_per_N": {"d11": -3.1, "d12": 4.5, "d13": 4.7, "d14": -2.0, "d15": 4.8, "d16": -7.6, "d21": -0.6, "d22": 0.8, "d23": 1.0, "d24": -4.3, "d25": 4.6, "d26": 1.0, "d31": -1.8, "d32": 1.2, "d33": 6.0, "d34": -12.9, "d35": 8.4, "d36": 2.5}}, "structure": {"cell": {"a": 5.748, "b": 5.948, "c": 8.702, "alpha": 71.32, "beta": 70.71, "gamma": 81.2}, "sites": [["Cu", "1a", 0, 0, 0], ["Cu", "1a", 0.16, 1.0007, 0.6283], ["Cu", "1a", 0.3537, 0.0085, 0.2411], ["Cu", "1a", 0.5577, 1, 0.8449], ["Cu", "1a", 0.7501, 0.0157, 0.4428], ["Sc", "1a", 0.0619, 0.5141, 0.3305], ["Sc", "1a", 0.2613, 0.4582, 0.9442], ["Sc", "1a", 0.4607, 0.5545, 0.524], ["Sc", "1a", 0.6643, 0.5118, 0.1282], ["Sc", "1a", 0.8616, 0.4602, 0.7379], ["O", "1a", 0.1625, 0.67, 0.7115], ["O", "1a", 0.1643, 0.3328, 0.5536], ["O", "1a", 0.2903, 0.0557, 0.0381], ["O", "1a", 0.3415, 0.3321, 0.1846], ["O", "1a", 0.3866, 0.6872, 0.2847], ["O", "1a", 0.4232, 0.9568, 0.446], ["O", "1a", 0.5272, 0.3358, 0.7482], ["O", "1a", 0.5726, 0.6648, 0.8963], ["O", "1a", 0.7424, 0.3426, 0.3713], ["O", "1a", 0.813, 0.6899, 0.4996], ["O", "1a", 0.8956, 0.0486, 0.8035], ["O", "1a", 0.9147, 0.3235, 0.979], ["O", "1a", 0.9911, 0.6703, 0.0928]], "relaxed_in": "r²SCAN", "starting_structure": "a calculated one from the Materials Project"}, "ground_state": {"method": "r²SCAN", "program": "dft", "energy_above_hull_meV_per_atom": 59, "magnetic_order": "ferrimagnetic"}, "notes_on_the_results": {"notes": ["For one entry of the Born tensor of the site O6, PBEsol+U, on its own structure, gives 2.40 e and HSE06 gives −0.73 e. So large a difference is rare in our runs, and either calculation's Born charges may be far off, as may any figure that rests on them.", "In r²SCAN the gap is under 0.3 eV, so the crystal was relaxed again in PBEsol+U, with a U of 7 eV on Cu. These results are for that crystal, and the structure that is given is the one from which it began. The new cell is 0.2% smaller, and its gap on the k-mesh is 0.20 eV. Part of any difference from a crystal whose values are in another functional is then the functional's.", "Elastic constants, with the atoms free and no field: C₁₁ = 211, C₁₂ = 94.4, C₁₃ = 92.9, C₂₂ = 299, C₂₃ = 95.4, C₃₃ = 191, C₄₄ = 58.4, C₅₅ = 51.8 and C₆₆ = 43.7 GPa, among others.", "The longitudinal e is largest in size along (x, y, z) = (0.45, −0.31, 0.84), at +1.86 C/m². Of that, +0.69 comes from the electrons with the atoms held, and +1.17 from the atoms' shifts, to which the vibration at 115 cm⁻¹ (80% Cu and 11% Sc, by kinetic energy) gives +0.80.", "A plate's most nearly longitudinal thickness vibration has a coupling k² of up to 5.1%, with the plate's normal along (x, y, z) = (0.38, −0.40, 0.84). Along it, the static permittivity with the cell held is 34.2, and the stiffness against stretching is 211 GPa. A shear thickness vibration's k² is up to 4.7%, with the normal along (x, y, z) = (−0.18, 0.05, 0.98). Its motion is along (x, y, z) = (−0.58, 0.80, −0.16), with an e of 0.91 C/m² in size and a stiffness at zero field of 55.0 GPa. The static permittivity along that normal is 34.8.", "In a film that its substrate holds in the plane, the transverse coefficient e₃₁,f, which is the charge on its faces for a stretch in the plane, is up to 2.20 C/m² in size, with the film's normal along (x, y, z) = (0.76, 0.36, 0.54). With that normal, e₃₁,f is +2.20 C/m² for a stretch along (x, y, z) = (−0.09, 0.88, −0.47), against −0.11 for one across that. Of the +2.20, +0.48 comes from the electrons with the atoms held, and +1.72 from the atoms' shifts. The harvesting figure e₃₁,f²/ε is up to 11.7 GPa, with the normal along (x, y, z) = (0.96, 0.22, 0.18), where e₃₁,f is 2.03 C/m² in size and the film's relative permittivity is 39.6.", "In size, the largest longitudinal d is 10.6 pC/N, along (x, y, z) = (0.37, −0.26, 0.89). The largest voltage coefficient g of a plate with electrodes on its faces, which is d over the free crystal's permittivity, both along its normal, is 35.0 mV m/N, along (x, y, z) = (0.17, −0.55, 0.82). The largest shear coefficient of any cut is 17.3 pC/N in size, with the field along (x, y, z) = (−0.06, 0.20, 0.98), and the shear in a plane that contains the field. The hydrostatic coefficient, which is the polarisation that an equal pressure on all sides gives, is 8.2 pC/N in size.", "The remaining notes are on the crystal's structure and ground state.", "Without a U, the gap in r²SCAN of a compound with moments on an open d shell can be several times too narrow."]}, "run_times": {"this_property": ["PBEsol+U single point, 4 runs (23 atoms, spin-polarised): from 16 s (45 k-points) to 68 s (192 k-points) on 16 vCPUs, summing to 2.9 min.", "PBEsol+U single point, 2 runs (23 atoms, 24 k-points, spin-polarised, light settings): 27 to 34 s each on 4 vCPUs (AMD EPYC).", "PBEsol+U search for the lowest filling of the orbitals, 2 runs (23 atoms, 12 k-points, spin-polarised, light settings): 38 s to 3.5 min each on 4 vCPUs (AMD EPYC).", "PBEsol+U relaxation (23 atoms, 75 k-points, spin-polarised, 6 steps): 33 s on 16 vCPUs (AMD EPYC).", "PBEsol+U single point with band energies, 3 runs (23 atoms, 196 k-points, spin-polarised): from 55 s (bands at 45 k-points) to 1.9 min (bands at 286 k-points) on 16 vCPUs (AMD EPYC), summing to 3.8 min.", "PBEsol+U DFPT Γ-point phonons, permittivity and Born charges with their ground state (23 atoms, 196 k-points, further k-points of its own for the field's response, spin-polarised): 29 min on 16 vCPUs (AMD EPYC).", "PBEsol+U single point with Berry-phase polarisation, 13 runs (23 atoms, 384 k-points, spin-polarised): 1.8 to 3.3 min each on 16 vCPUs, summing to 32 min.", "Together these used 18 vCPU-hours."]}}